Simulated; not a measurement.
{"material": "amorphous AlTaO₄ on monolayer MoS₂", "family": "amorphous insulators on monolayer channels", "design": {"channel": "MoS2", "host": "Ta", "guest": "Al", "share": 0.5, "nitrogen": 0}, "what": "one periodic stack of amorphous AlTaO₄ and monolayer MoS₂, with two interfaces", "formula": "Al20Mo12Ta20H8O84S24", "method": "A stack is periodic, with one perfect trigonal prismatic sheet of 12 formula units between the two faces of a film of the insulator. The film was melted and quenched alone by the learned potential PET-MAD, with every mass set to 25 u, and four hydrogens on each face, which extra anions balance (two H₂O in an oxide). Restraints kept it within 21 Å, the anions apart, and each hydrogen on an anion near its face. That potential, with D3's dispersion, laid the sheet on the film and set the stack's height. Then r²SCAN+rVV10 relaxed its atoms for up to about eight steps at Γ, and r²SCAN at one other k-point lined up the sheet and the film's middle by the potentials at their atoms. The insulator's edges are medians over 6 cells of the glass alone, which PET-MAD quenched and r²SCAN relaxed. They are from PBE0 with 1/ε∞ of exact exchange, in one snapshot of PET-MAD's zero-point and 300 K vibrations. The sheet is cut from the 2H crystal, as r²SCAN+rVV10 relaxes that. Its edges are the free sheet's in HSE06, each moved as spin–orbit coupling moves r²SCAN's. The code is our DFT code, but for the crystal, the spin–orbit shifts and the glass's ε∞, which are VASP's.", "check_against_measurements": {"summary": "This method failed its check, against 20 barriers for holes by photoemission on MoS₂ and WS₂ of one or more layers. A change of insulator was 1.31 eV off (root mean square), where 0.5 was allowed and predicting no change gives 1.28. The values were 1.0 eV off, and the worst, one each of TiO₂ and ZnO, 2.5 eV. Three changes of channel on silica were 0.95 eV off, against 0.57. Six conduction edges by internal photoemission were from 0.4 eV too low to 1.4 eV too high. These figures are from before hydrogen was tethered to the anions in the melt. The channel's gap, which the barrier for electrons subtracts, is unchecked, as are the density, the permittivity and the bonds.", "properties": {}}, "caveats": ["The barriers rest on the dipoles of the film's faces, which the potential and the assumed amount of hydrogen set, and the standard errors leave that out. The potential feels no long-range field, and nothing keeps a film unpolarised. So a stack's barriers are for the film's middle, between faces whose own can differ by 2 eV. An insulator that is grown on a sheet may meet it quite differently, and its screening of the sheet's gap isn't included.", "A stack has a gap if r²SCAN gives it over 0.3 eV at its one k-point. The others are averaged in, and the mean is unsound if they are the majority.", "By our own rule, a cell is partly crystallised if its cations' strongest Bragg peak is over half a perfect crystal's. Glassy ones have 0.15 to 0.4 of it, and some lie between.", "The hybrid's gaps of these glasses can miss those of real films by about 2 eV either way. Silica's is 9.9 eV against a measured 8.9 (Afanas'ev and Stesmans, 2000).", "The quick quench leaves defects in some films, such as molecules of water, or silicon with under four anions."], "against_photoemission": "This very pair wasn't compared. In the check's Al₂O₃ on monolayer MoS₂, the insulator's conduction edge over the channel's valence edge is 0.31 eV above one group's measured value, and the barrier for holes is 0.61 eV below one group's measured value. In the check's Al₂O₃ on multilayer MoS₂, the barrier for holes is within 0.1 eV of the median of 2 series of measurements (whose values span 0.0 eV). In the check's Al₀.₅₇Hf₀.₄₃O₁.₇₂ on multilayer MoS₂, the barrier for holes is 0.18 eV below one group's measured value. In the check's Al₀.₇₁Hf₀.₂₉O₁.₆₅ on multilayer MoS₂, the barrier for holes is 0.25 eV below one group's measured value. This design may miss by another amount.", "this_stack": {"electron_barrier_ev": 0.973, "hole_barrier_ev": 3.3, "r2scan_gap_at_one_k_point_ev": 2.001}, "mean_of_all_stacks": {"electron_barrier_ev": 1.552, "hole_barrier_ev": 2.721, "percent_with_a_gap": 100.0}, "partly_crystallised": false, "strongest_bragg_peak_of_the_cations": 0.255, "closest_pair_across_without_hydrogen": {"atoms": "S–O", "angstrom": 2.91}, "hydrogens_on_no_anion": 0, "oxygens_with_two_or_more_hydrogens": 0, "quench_ps": 14.7, "structure_from_learned_potential": {"lattice_angstrom": [[11.0, 0.0, 0.0], [-5.5, 9.526, 0.0], [0.0, 0.0, 26.782]], "sites_fractional": [["Mo", 0.1457, 0.6771, 0.055], ["S", 0.8133, 0.3442, 0.9966], ["S", 0.8136, 0.3456, 0.1125], ["Mo", 0.3133, 0.011, 0.0547], ["S", 0.98, 0.6775, 0.9965], ["S", 0.9786, 0.6777, 0.1127], ["Mo", 0.1469, 0.178, 0.054], ["S", 0.8141, 0.8453, 0.9959], ["S", 0.8124, 0.8443, 0.1119], ["Mo", 0.3125, 0.5102, 0.0531], ["S", 0.9804, 0.1784, 0.9961], ["S", 0.9805, 0.1779, 0.1123], ["Mo", 0.4799, 0.8446, 0.0538], ["S", 0.1449, 0.5114, 0.9967], ["S", 0.1478, 0.5109, 0.1124], ["Mo", 0.4803, 0.3446, 0.0537], ["S", 0.1472, 0.0109, 0.9964], ["S", 0.146, 0.0115, 0.1123], ["Mo", 0.647, 0.6777, 0.0533], ["S", 0.3131, 0.3432, 0.9955], ["S", 0.3142, 0.3459, 0.1116], ["Mo", 0.814, 0.0113, 0.0541], ["S", 0.4799, 0.6787, 0.9951], ["S", 0.479, 0.6767, 0.1101], ["Mo", 0.6467, 0.1782, 0.0547], ["S", 0.3116, 0.8439, 0.9972], ["S", 0.314, 0.8443, 0.1126], ["Mo", 0.8132, 0.5112, 0.0542], ["S", 0.4797, 0.1766, 0.9963], ["S", 0.48, 0.1791, 0.1125], ["Mo", 0.9795, 0.8441, 0.0542], ["S", 0.6477, 0.5108, 0.9955], ["S", 0.6464, 0.5118, 0.1118], ["Mo", 0.98, 0.3443, 0.0545], ["S", 0.6474, 0.0129, 0.9969], ["S", 0.6469, 0.0107, 0.1123], ["O", 0.4288, 0.5521, 0.6161], ["O", 0.301, 0.5151, 0.6959], ["O", 0.7782, 0.4213, 0.7444], ["O", 0.9599, 0.0455, 0.3012], ["O", 0.2251, 0.4665, 0.2302], ["O", 0.2675, 0.1395, 0.639], ["O", 0.686, 0.1511, 0.7615], ["Al", 0.4542, 0.9267, 0.652], ["Al", 0.2838, 0.356, 0.8599], ["O", 0.1797, 0.4119, 0.8947], ["O", 0.9413, 0.5981, 0.5436], ["O", 0.1332, 0.9414, 0.4407], ["O", 0.9676, 0.7012, 0.7748], ["O", 0.7095, 0.4658, 0.4582], ["Ta", 0.2547, 0.0836, 0.5739], ["O", 0.7345, 0.9028, 0.7802], ["Al", 0.1093, 0.0193, 0.8573], ["Al", 0.5083, 0.0559, 0.7449], ["O", 0.5013, 0.3895, 0.6871], ["O", 0.5498, 0.9174, 0.7059], ["O", 0.9047, 0.1651, 0.5748], ["Ta", 0.1052, 0.6838, 0.5818], ["O", 0.0954, 0.2735, 0.4247], ["O", 0.5493, 0.5133, 0.2787], ["Ta", 0.2825, 0.3998, 0.4385], ["O", 0.9419, 0.0411, 0.4872], ["O", 0.7661, 0.1221, 0.4226], ["O", 0.9652, 0.9897, 0.896], ["O", 0.5667, 0.8662, 0.3873], ["Al", 0.9682, 0.9054, 0.4567], ["Ta", 0.7034, 0.8809, 0.713], ["Al", 0.0031, 0.8624, 0.7554], ["O", 0.5908, 0.5145, 0.7773], ["Ta", 0.8914, 0.8211, 0.6322], ["Al", 0.637, 0.6829, 0.2506], ["Al", 0.7169, 0.5189, 0.3935], ["O", 0.3991, 0.9565, 0.7931], ["O", 0.3815, 0.6262, 0.3173], ["O", 0.4149, 0.0158, 0.3931], ["Ta", 0.5341, 0.3116, 0.492], ["O", 0.7639, 0.496, 0.8481], ["Ta", 0.3119, 0.1492, 0.7094], ["Al", 0.2853, 0.589, 0.6375], ["O", 0.21, 0.8969, 0.5681], ["O", 0.4792, 0.8841, 0.4772], ["O", 0.4612, 0.9632, 0.8978], ["Ta", 0.7754, 0.1018, 0.6265], ["Ta", 0.8342, 0.2765, 0.7226], ["O", 0.2815, 0.4739, 0.5003], ["O", 0.0051, 0.9699, 0.5878], ["O", 0.0967, 0.4837, 0.3282], ["O", 0.987, 0.9562, 0.8056], ["O", 0.236, 0.3156, 0.3114], ["O", 0.1825, 0.1809, 0.5393], ["O", 0.1731, 0.9799, 0.7321], ["O", 0.3772, 0.2047, 0.2805], ["Al", 0.2263, 0.9442, 0.3879], ["Ta", 0.165, 0.5293, 0.8478], ["O", 0.8798, 0.1478, 0.8381], ["O", 0.1731, 0.7726, 0.3645], ["O", 0.5896, 0.0222, 0.6077], ["O", 0.4395, 0.1981, 0.5491], ["O", 0.1162, 0.5349, 0.6124], ["O", 0.6643, 0.7936, 0.3069], ["O", 0.015, 0.6467, 0.2657], ["Ta", 0.383, 0.6895, 0.4967], ["O", 0.3739, 0.6226, 0.4267], ["Al", 0.7992, 0.5925, 0.5094], ["O", 0.1737, 0.6778, 0.8953], ["Ta", 0.8488, 0.8846, 0.3366], ["O", 0.7243, 0.7418, 0.8578], ["Al", 0.5681, 0.598, 0.5729], ["O", 0.2353, 0.6889, 0.5287], ["Al", 0.9219, 0.1221, 0.4326], ["O", 0.2404, 0.4317, 0.8044], ["O", 0.4762, 0.2113, 0.7545], ["O", 0.8012, 0.7298, 0.2291], ["O", 0.9311, 0.7826, 0.3209], ["Al", 0.467, 0.5263, 0.6798], ["O", 0.5299, 0.6993, 0.5323], ["O", 0.8991, 0.9621, 0.4018], ["Ta", 0.1693, 0.1238, 0.2838], ["O", 0.3827, 0.3051, 0.4581], ["O", 0.1848, 0.0331, 0.3417], ["O", 0.1568, 0.191, 0.2187], ["Al", 0.8824, 0.5357, 0.797], ["O", 0.991, 0.4737, 0.8213], ["Ta", 0.8284, 0.9558, 0.8478], ["O", 0.5755, 0.1794, 0.4683], ["Ta", 0.5145, 0.6838, 0.3668], ["O", 0.7631, 0.9181, 0.6358], ["O", 0.3179, 0.6994, 0.8249], ["O", 0.6777, 0.6598, 0.3833], ["O", 0.7908, 0.2753, 0.6544], ["Al", 0.9563, 0.764, 0.2545], ["Al", 0.228, 0.4736, 0.2945], ["Al", 0.599, 0.3885, 0.7391], ["O", 0.734, 0.6795, 0.6019], ["O", 0.4615, 0.4609, 0.8769], ["O", 0.0979, 0.9388, 0.2397], ["Ta", 0.0373, 0.6145, 0.3329], ["O", 0.89, 0.8558, 0.7034], ["O", 0.598, 0.6903, 0.7008], ["O", 0.5139, 0.6921, 0.2139], ["O", 0.025, 0.3609, 0.7345], ["Ta", 0.4494, 0.3651, 0.32], ["O", 0.5835, 0.3676, 0.3629], ["O", 0.6708, 0.9281, 0.8911], ["O", 0.8514, 0.7513, 0.4839], ["O", 0.2378, 0.1881, 0.8537], ["Ta", 0.563, 0.0197, 0.4272], ["Al", 0.001, 0.098, 0.5472], ["Al", 0.1939, 0.3868, 0.7411], ["O", 0.0087, 0.7423, 0.6321], ["O", 0.875, 0.5427, 0.3707], ["O", 0.8353, 0.1014, 0.6973], ["O", 0.4207, 0.0437, 0.6856], ["Ta", 0.6328, 0.5544, 0.8438], ["O", 0.2289, 0.2524, 0.729], ["O", 0.4049, 0.4571, 0.3792], ["O", 0.1812, 0.9105, 0.8642], ["Ta", 0.3197, 0.867, 0.8514], ["O", 0.3275, 0.7643, 0.6316], ["O", 0.6151, 0.4864, 0.5371], ["H", 0.3109, 0.5415, 0.2157], ["H", 0.0974, 0.9701, 0.2059], ["H", 0.1831, 0.2903, 0.2142], ["H", 0.5234, 0.7811, 0.2054], ["H", 0.1005, 0.6749, 0.916], ["H", 0.9294, 0.2189, 0.8629], ["H", 0.555, 0.9677, 0.8953], ["H", 0.619, 0.8339, 0.9041]]}, "structure_after_r2scan": {"lattice_angstrom": [[11.0, 0.0, 0.0], [-5.5, 9.526, 0.0], [0.0, 0.0, 26.782]], "sites_fractional": [["Mo", 0.1131, 0.679, 0.0554], ["S", 0.7794, 0.3455, 0.9971], ["S", 0.7802, 0.3463, 0.1138], ["Mo", 0.2803, 0.0128, 0.0557], ["S", 0.9467, 0.679, 0.9967], ["S", 0.9469, 0.6794, 0.1138], ["Mo", 0.1132, 0.1791, 0.0551], ["S", 0.7809, 0.8464, 0.9966], ["S", 0.7788, 0.845, 0.1132], ["Mo", 0.2789, 0.5119, 0.0535], ["S", 0.9467, 0.1793, 0.9966], ["S", 0.9468, 0.179, 0.1136], ["Mo", 0.4463, 0.8465, 0.0541], ["S", 0.1106, 0.5117, 0.9968], ["S", 0.1141, 0.5121, 0.1132], ["Mo", 0.4469, 0.3459, 0.0549], ["S", 0.1145, 0.0125, 0.9972], ["S", 0.1125, 0.012, 0.1136], ["Mo", 0.6131, 0.6794, 0.0543], ["S", 0.2799, 0.3438, 0.9963], ["S", 0.2805, 0.3476, 0.1126], ["Mo", 0.7804, 0.0126, 0.0551], ["S", 0.4466, 0.68, 0.9952], ["S", 0.4442, 0.6784, 0.111], ["Mo", 0.6131, 0.1796, 0.0557], ["S", 0.2783, 0.8464, 0.9971], ["S", 0.2807, 0.8455, 0.1136], ["Mo", 0.7801, 0.5127, 0.0553], ["S", 0.4467, 0.1786, 0.9969], ["S", 0.4466, 0.1803, 0.1139], ["Mo", 0.9465, 0.8456, 0.0551], ["S", 0.6142, 0.5123, 0.9964], ["S", 0.6129, 0.5137, 0.1132], ["Mo", 0.9461, 0.3453, 0.0553], ["S", 0.615, 0.0151, 0.9974], ["S", 0.6127, 0.0112, 0.1135], ["O", 0.4373, 0.551, 0.6161], ["O", 0.3107, 0.5146, 0.6964], ["O", 0.7856, 0.4241, 0.7423], ["O", 0.9758, 0.047, 0.3006], ["O", 0.239, 0.4701, 0.2307], ["O", 0.2769, 0.1394, 0.6396], ["O", 0.7001, 0.1573, 0.7636], ["Al", 0.4642, 0.9272, 0.653], ["Al", 0.2896, 0.3603, 0.8613], ["O", 0.1917, 0.4217, 0.896], ["O", 0.9542, 0.5998, 0.5437], ["O", 0.1447, 0.94, 0.4399], ["O", 0.9743, 0.7027, 0.7751], ["O", 0.7225, 0.4657, 0.4589], ["Ta", 0.2651, 0.0839, 0.5745], ["O", 0.7391, 0.894, 0.7799], ["Al", 0.1156, 0.0239, 0.8575], ["Al", 0.5214, 0.0582, 0.746], ["O", 0.5111, 0.3893, 0.6864], ["O", 0.5612, 0.9216, 0.7069], ["O", 0.9144, 0.1636, 0.5746], ["Ta", 0.1173, 0.6848, 0.5824], ["O", 0.1086, 0.2723, 0.4252], ["O", 0.5662, 0.5174, 0.2808], ["Ta", 0.2959, 0.3994, 0.4392], ["O", 0.9537, 0.0396, 0.4871], ["O", 0.7787, 0.121, 0.423], ["O", 0.9711, 0.9906, 0.8961], ["O", 0.5792, 0.8651, 0.3877], ["Al", 0.98, 0.9046, 0.4564], ["Ta", 0.7129, 0.8809, 0.7131], ["Al", 0.0119, 0.8658, 0.7566], ["O", 0.5977, 0.5177, 0.7761], ["Ta", 0.9026, 0.8212, 0.633], ["Al", 0.652, 0.6855, 0.2512], ["Al", 0.7291, 0.5151, 0.3941], ["O", 0.4107, 0.9565, 0.7932], ["O", 0.3956, 0.6251, 0.3184], ["O", 0.4272, 0.0145, 0.3934], ["Ta", 0.5468, 0.3108, 0.4932], ["O", 0.7676, 0.4945, 0.8465], ["Ta", 0.3222, 0.1489, 0.7102], ["Al", 0.2945, 0.5885, 0.6384], ["O", 0.2217, 0.8971, 0.5687], ["O", 0.4932, 0.885, 0.478], ["O", 0.4547, 0.9463, 0.8978], ["Ta", 0.7833, 0.1002, 0.6258], ["Ta", 0.8436, 0.2792, 0.7216], ["O", 0.2952, 0.4751, 0.5008], ["O", 0.0165, 0.9683, 0.5878], ["O", 0.1107, 0.4851, 0.3288], ["O", 0.9944, 0.9625, 0.8053], ["O", 0.2499, 0.3164, 0.311], ["O", 0.1925, 0.1805, 0.5397], ["O", 0.1823, 0.9796, 0.7326], ["O", 0.3927, 0.2094, 0.2788], ["Al", 0.2397, 0.9449, 0.3873], ["Ta", 0.1613, 0.5241, 0.8476], ["O", 0.8705, 0.1402, 0.8388], ["O", 0.1862, 0.7735, 0.364], ["O", 0.5971, 0.0179, 0.6075], ["O", 0.4506, 0.1999, 0.5503], ["O", 0.1258, 0.5344, 0.6128], ["O", 0.6797, 0.7936, 0.3081], ["O", 0.0296, 0.6471, 0.2656], ["Ta", 0.3977, 0.6898, 0.4977], ["O", 0.3917, 0.6223, 0.428], ["Al", 0.8105, 0.5926, 0.5098], ["O", 0.1603, 0.6725, 0.8919], ["Ta", 0.866, 0.8863, 0.3357], ["O", 0.7341, 0.7437, 0.8583], ["Al", 0.5796, 0.5972, 0.5739], ["O", 0.25, 0.69, 0.5298], ["Al", 0.9348, 0.1212, 0.4325], ["O", 0.2417, 0.428, 0.8049], ["O", 0.4874, 0.2131, 0.7551], ["O", 0.8182, 0.7365, 0.2314], ["O", 0.9509, 0.7854, 0.3216], ["Al", 0.4758, 0.5255, 0.6799], ["O", 0.5457, 0.7011, 0.5331], ["O", 0.912, 0.9617, 0.4014], ["Ta", 0.1856, 0.1262, 0.2826], ["O", 0.3968, 0.3048, 0.4589], ["O", 0.2026, 0.0379, 0.3414], ["O", 0.1683, 0.1945, 0.2187], ["Al", 0.8873, 0.5351, 0.7959], ["O", 0.9875, 0.4613, 0.8176], ["Ta", 0.8325, 0.9535, 0.8491], ["O", 0.5865, 0.1782, 0.4688], ["Ta", 0.5298, 0.6833, 0.3673], ["O", 0.7759, 0.9189, 0.6356], ["O", 0.3118, 0.6925, 0.8228], ["O", 0.6892, 0.6552, 0.3844], ["O", 0.7958, 0.2729, 0.6538], ["Al", 0.974, 0.7667, 0.2545], ["Al", 0.2418, 0.475, 0.295], ["Al", 0.6073, 0.3909, 0.7389], ["O", 0.7452, 0.6778, 0.6033], ["O", 0.4688, 0.4642, 0.876], ["O", 0.1159, 0.9409, 0.2392], ["Ta", 0.05, 0.6151, 0.3328], ["O", 0.9003, 0.8572, 0.7039], ["O", 0.606, 0.6918, 0.6986], ["O", 0.5277, 0.6913, 0.2148], ["O", 0.0347, 0.3602, 0.731], ["Ta", 0.4639, 0.366, 0.3203], ["O", 0.5955, 0.3645, 0.3634], ["O", 0.6718, 0.9253, 0.8914], ["O", 0.863, 0.7512, 0.484], ["O", 0.2447, 0.1923, 0.8556], ["Ta", 0.5753, 0.0183, 0.4273], ["Al", 0.0106, 0.0956, 0.5475], ["Al", 0.2025, 0.3862, 0.7414], ["O", 0.0204, 0.7426, 0.6328], ["O", 0.8877, 0.5411, 0.371], ["O", 0.8406, 0.1011, 0.6972], ["O", 0.4329, 0.0463, 0.6862], ["Ta", 0.6393, 0.5563, 0.8431], ["O", 0.24, 0.2533, 0.7294], ["O", 0.4168, 0.455, 0.3796], ["O", 0.1837, 0.9119, 0.8605], ["Ta", 0.3182, 0.8616, 0.8495], ["O", 0.3363, 0.7638, 0.6333], ["O", 0.6277, 0.4874, 0.5377], ["H", 0.3249, 0.5439, 0.2158], ["H", 0.1164, 0.9705, 0.2047], ["H", 0.1951, 0.2936, 0.2133], ["H", 0.5446, 0.7748, 0.1977], ["H", 0.0851, 0.6722, 0.9107], ["H", 0.8134, 0.1811, 0.8301], ["H", 0.5508, 0.9553, 0.8946], ["H", 0.6253, 0.8343, 0.9073]]}, "definitions": "The barrier for holes is the channel's valence edge less the insulator's, and that for electrons is the insulator's conduction edge less the channel's. By our own rule, the glass's valence edge passes over one filled level for every 20 anions, which in oxides usually puts it 0.2 to 0.7 eV under the highest, and with nitrogen can put it further. Its conduction edge passes over up to as many empty levels that are spread over fewer than ten atoms.", "run_times": ["r²SCAN and HSE06 on the channel in our DFT code, 2 runs (3 to 12 atoms): 8 to 30 s each on 16 vCPUs (AMD EPYC, Intel Xeon).", "melt, quench and vibrations of the glass with PET-MAD, 6 runs (108 atoms): 1,697 to 1,790 s each on 4 vCPUs (AMD EPYC).", "r²SCAN relaxation of the glass in our DFT code, 6 runs (108 atoms): 125 to 575 s each on 16 vCPUs (AMD EPYC).", "levels of the glass in our DFT code, once with HSE06 and twice with dielectric-dependent PBE0, 6 runs (108 atoms): 189 to 618 s each on 16 vCPUs (AMD EPYC, Intel Xeon).", "melt and quench of the film with PET-MAD, 16 runs (132 atoms): 754 to 1,590 s each on 4 vCPUs (Intel Xeon).", "relaxation of the sheet on the film with PET-MAD and D3, 16 runs (168 atoms): 228 to 507 s each on 4 vCPUs (AMD EPYC, Intel Xeon).", "r²SCAN+rVV10 relaxation of the stack in our DFT code, 16 runs (168 atoms): 55 to 116 s each on 16 vCPUs (AMD EPYC, Intel Xeon)."]}